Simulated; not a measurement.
{"material": "V on 3C-SiC(110)", "family": "contacts to silicon carbide", "design": {"semiconductor": "3C-SiC", "face": "(110)", "contact": "V"}, "name": "V on 3C-SiC(110)", "semiconductor": "3C-SiC", "semiconductor_face": "(110)", "contact": "V", "contact_structure": "bcc", "contact_space_group": "Im-3m", "spin": "none, so any magnetic order is left out", "terminating_element": null, "segregated_element": null, "method": "Periodic cells of alternating semiconductor and contact, each with two interfaces and its own orientation of the contact, which takes the strain. The learned potential PET-MAD chose each cell's endings and arrangement. Our DFT code then relaxed all but the semiconductor's middle in r²SCAN (PAW, 480 eV). A barrier joins r²SCAN's Fermi level to the bulk's HSE06 band edges through the electrostatic potential in that middle, with spin–orbit coupling in the valence edge. It and the interface energy are means of the cell's two interfaces. The interface energy is against the bulk semiconductor and the strained contact, whose strain energy is the learned potential's, at the chemical potentials given, which are in the middle of any range that is left free, and against the pure element for any added atoms. That with no reservoir has each cell at the potentials that favour it least, of those that the two crystals allow. A relaxation has settled once its forces are under 0.12 eV/Å and the next step promises under 0.03 eV, or once they are under 0.35 eV/Å and two steps have gained under 0.03 eV.", "check_against_measurements": {"summary": "This method failed its comparison with measurements on such contacts. Against 8 published barriers of cleanly laid or reacted contacts on bare 6H-SiC, it was 0.39 eV off (root mean square), and 0.18 eV too high on average. Seven more, on oxygen-covered 3C-SiC, were 0.71 eV too low. Over all 15, the difference between two contacts was 0.51 eV off, which is worse than the 0.41 eV of predicting none, and had the right sign in only 12 of 23 pairs that differ by 0.2 eV or more. Most compounds, and interface energies, are unchecked. The calculated gaps are 0.11 to 0.14 eV under the measured ones in Hara's thesis (Kyoto University). So these values are this method's, and aren't known to be a real contact's.", "properties": {}}, "notes": ["every interface is clean and at 0 K; the search lets the outer 3 to 4 Å of each crystal mix, which for a reactive metal can take up most or all of the contact, as that may be only 11 Å thick", "the search is short and can miss the lowest arrangement, and the barriers have no image lowering or band bending", "the k-mesh is shifted to leave out the zone's centre, so states at a band's very edge aren't sampled; a negative barrier means that the Fermi level lies in the band, and its size is rough", "VASP supplied the band edges' small steps from the k-mesh to the true extrema, and the spin–orbit shift"], "caution": "Some of these results are doubtful; see the notes after them.", "electron_barrier_eV": 0.31, "hole_barrier_eV": 1.91, "hse06_band_gap_eV": 2.22, "interface_energy_J_per_m2": 0.78, "interface_energy_with_no_reservoir_J_per_m2": 0.88, "values_are": "means over the cells", "cells_without_a_result": 0, "barrier_standard_error_eV": 0.16, "barrier_standard_error_is": "from the 0.27 eV by which such a contact's cells usually scatter", "chemical_potentials_against_the_elements_eV": {"Si": -0.36, "C": -0.36, "V": 0.0}, "cells": [{"contact_face": "(110)", "contact_strains_percent": [3.2, 3.2], "area_angstrom2": 26.8, "formula": "C28Si28V28", "electron_barrier_eV": 0.51, "hole_barrier_eV": 1.72, "interface_energy_J_per_m2": 0.66, "k_mesh": [6, 6, 1], "largest_force_eV_per_angstrom": 0.074, "relaxation_settled": true, "thickest_mixed_layer_angstrom": 0.0, "contact_atoms": 28, "contact_atoms_over_3.6_angstrom_from_the_semiconductors": 20, "structure_from_the_learned_potential": {"lattice_angstrom": [[3.079, 4.354, 0.0], [-3.079, 4.354, 0.0], [-0.005, 0.005, 35.748]], "species": ["V", "V", "V", "V", "V", "V", "V", "V", "C", "C", "Si", "Si", "Si", "Si", "C", "C", "C", "C", "Si", "Si", "Si", "C", "Si", "C", "Si", "C", "Si", "C", "Si", "C", "Si", "C", "Si", "C", "Si", "C", "Si", "C", "Si", "C", "Si", "C", "Si", "C", "Si", "C", "Si", "C", "Si", "C", "Si", "C", "Si", "Si", "C", "C", "C", "C", "Si", "Si", "Si", "Si", "C", "C", "V", "V", "V", "V", "V", "V", "V", "V", "V", "V", "V", "V", "V", "V", "V", "V", "V", "V", "V", "V"], "cartesian_positions_angstrom": [[0.002, 4.313, -13.818], [0.002, 8.667, -13.818], [1.541, 6.475, -13.755], [-1.538, 6.475, -13.755], [-1.538, 4.283, -11.891], [1.541, 4.283, -11.891], [0.002, 6.462, -11.582], [0.002, 2.108, -11.582], [1.54, 5.487, -10.078], [-1.538, 5.487, -10.078], [0.002, 4.305, -9.984], [0.002, 8.659, -9.984], [1.539, 2.165, -8.498], [-1.539, 2.164, -8.498], [-0.0, 3.248, -8.443], [0.0, 7.601, -8.443], [-1.54, 5.438, -6.946], [1.539, 5.439, -6.945], [-0.001, -0.001, -6.914], [-0.0, 4.354, -6.914], [-1.539, 6.529, -5.39], [0.0, 7.617, -5.388], [-1.539, 2.175, -5.39], [0.0, 3.263, -5.388], [-3.079, 4.354, -3.848], [-1.539, 5.442, -3.848], [0.0, 4.354, -3.848], [1.539, 5.442, -3.848], [-1.539, 6.531, -2.309], [0.0, 7.619, -2.309], [-1.539, 2.177, -2.309], [0.0, 3.265, -2.309], [-3.079, 4.354, -0.77], [-1.539, 5.442, -0.77], [0.0, 4.354, -0.77], [1.539, 5.442, -0.77], [-1.539, 6.531, 0.77], [0.0, 7.619, 0.77], [-1.539, 2.177, 0.77], [0.0, 3.265, 0.77], [-3.079, 4.354, 2.309], [-1.539, 5.442, 2.309], [0.0, 4.354, 2.309], [1.539, 5.442, 2.309], [-1.539, 6.531, 3.848], [0.0, 7.619, 3.848], [-1.539, 2.177, 3.848], [0.0, 3.265, 3.848], [-3.079, 4.352, 5.391], [-1.539, 5.439, 5.387], [0.0, 4.351, 5.391], [1.539, 5.439, 5.387], [-1.539, 2.175, 6.914], [1.54, 2.174, 6.914], [0.0, 7.613, 6.944], [0.0, 3.26, 6.944], [1.54, 5.422, 8.441], [-1.54, 5.422, 8.442], [-0.0, -0.014, 8.498], [0.0, 4.34, 8.498], [-1.538, 6.482, 9.979], [1.54, 6.482, 9.979], [-0.0, 7.66, 10.077], [-0.0, 3.307, 10.077], [-1.535, 4.284, 11.588], [1.543, 4.284, 11.588], [0.003, 2.103, 11.892], [0.003, 6.456, 11.892], [0.001, 8.65, 13.756], [0.001, 4.297, 13.756], [-1.537, 6.489, 13.824], [1.542, 6.489, 13.824], [-1.541, 4.309, 15.842], [-0.002, 6.486, 15.823], [-0.002, 2.132, 15.823], [1.538, 4.309, 15.842], [-0.003, 8.665, 17.885], [-1.542, 6.488, 17.868], [1.537, 6.488, 17.868], [-0.003, 4.311, 17.885], [1.536, 4.313, 19.931], [-0.003, 2.136, 19.908], [-0.003, 6.49, 19.908], [-1.543, 4.313, 19.931]]}, "structure_relaxed_in_r2scan": {"lattice_angstrom": [[3.079, 4.354, 0.0], [-3.079, 4.354, 0.0], [-0.002, -0.042, 35.559]], "species": ["V", "V", "V", "V", "V", "V", "V", "V", "C", "C", "Si", "Si", "Si", "Si", "C", "C", "C", "C", "Si", "Si", "Si", "C", "Si", "C", "Si", "C", "Si", "C", "Si", "C", "Si", "C", "Si", "C", "Si", "C", "Si", "C", "Si", "C", "Si", "C", "Si", "C", "Si", "C", "Si", "C", "Si", "C", "Si", "C", "Si", "Si", "C", "C", "C", "C", "Si", "Si", "Si", "Si", "C", "C", "V", "V", "V", "V", "V", "V", "V", "V", "V", "V", "V", "V", "V", "V", "V", "V", "V", "V", "V", "V"], "cartesian_positions_angstrom": [[-0.0, 4.343, -13.821], [-0.0, 8.696, -13.821], [1.539, 6.52, -13.732], [-1.54, 6.52, -13.732], [-1.54, 4.296, -11.897], [1.539, 4.296, -11.897], [-0.0, 6.474, -11.633], [-0.0, 2.12, -11.633], [1.539, 5.486, -10.092], [-1.54, 5.486, -10.092], [-0.0, 4.3, -9.987], [-0.0, 8.653, -9.987], [1.541, 2.163, -8.505], [-1.538, 2.162, -8.505], [0.002, 3.246, -8.439], [0.002, 7.6, -8.438], [-1.536, 5.437, -6.944], [1.542, 5.437, -6.944], [0.003, -0.004, -6.918], [0.002, 4.35, -6.919], [-1.538, 6.528, -5.395], [0.001, 7.616, -5.383], [-1.538, 2.174, -5.395], [0.001, 3.263, -5.383], [-3.079, 4.354, -3.848], [-1.539, 5.442, -3.848], [0.0, 4.354, -3.848], [1.539, 5.442, -3.848], [-1.539, 6.531, -2.309], [0.0, 7.619, -2.309], [-1.539, 2.177, -2.309], [0.0, 3.265, -2.309], [-3.079, 4.354, -0.77], [-1.539, 5.442, -0.77], [0.0, 4.354, -0.77], [1.539, 5.442, -0.77], [-1.539, 6.531, 0.77], [0.0, 7.619, 0.77], [-1.539, 2.177, 0.77], [0.0, 3.265, 0.77], [-3.079, 4.354, 2.309], [-1.539, 5.442, 2.309], [0.0, 4.354, 2.309], [1.539, 5.442, 2.309], [-1.539, 6.531, 3.848], [0.0, 7.619, 3.848], [-1.539, 2.177, 3.848], [0.0, 3.265, 3.848], [-3.078, 4.35, 5.399], [-1.539, 5.439, 5.386], [0.0, 4.35, 5.399], [1.54, 5.439, 5.386], [-1.539, 2.17, 6.926], [1.54, 2.171, 6.925], [0.001, 7.612, 6.951], [-0.0, 3.258, 6.95], [1.541, 5.419, 8.448], [-1.538, 5.42, 8.448], [0.001, -0.019, 8.517], [0.001, 4.335, 8.516], [-1.538, 6.47, 10.001], [1.54, 6.47, 10.001], [0.001, 7.657, 10.107], [0.001, 3.303, 10.107], [-1.539, 4.287, 11.657], [1.54, 4.287, 11.657], [0.001, 2.11, 11.917], [0.001, 6.464, 11.917], [-0.001, 8.68, 13.766], [-0.001, 4.327, 13.766], [-1.54, 6.502, 13.854], [1.539, 6.502, 13.854], [-1.542, 4.339, 15.814], [-0.002, 6.515, 15.81], [-0.002, 2.162, 15.81], [1.537, 4.339, 15.814], [-0.003, 8.699, 17.814], [-1.542, 6.522, 17.801], [1.536, 6.522, 17.801], [-0.003, 4.345, 17.814], [1.536, 4.327, 19.799], [-0.003, 2.15, 19.794], [-0.003, 6.504, 19.794], [-1.542, 4.327, 19.799]]}}, {"contact_face": "(100)", "contact_strains_percent": [3.2, -2.7], "area_angstrom2": 53.6, "formula": "C53Si50V56", "electron_barrier_eV": 0.08, "hole_barrier_eV": 2.14, "interface_energy_J_per_m2": 0.93, "rough_electron_barriers_at_the_semiconductors_upper_and_lower_faces_from_the_field_in_its_middle_eV": [0.0, 0.15], "k_mesh": [4, 4, 1], "largest_force_eV_per_angstrom": 0.084, "relaxation_settled": true, "thickest_mixed_layer_angstrom": 1.9, "contact_atoms": 56, "contact_atoms_over_3.6_angstrom_from_the_semiconductors": 31, "structure_from_the_learned_potential": {"lattice_angstrom": [[6.157, 0.0, 0.0], [0.0, 8.707, 0.0], [1.545, 2.22, 33.356]], "species": ["V", "V", "V", "V", "V", "V", "V", "V", "V", "V", "V", "V", "V", "V", "V", "V", "V", "V", "C", "C", "Si", "V", "C", "C", "Si", "Si", "Si", "Si", "C", "C", "C", "Si", "Si", "C", "C", "C", "Si", "Si", "Si", "C", "Si", "C", "Si", "C", "Si", "C", "Si", "C", "Si", "C", "Si", "C", "Si", "C", "Si", "C", "Si", "C", "Si", "C", "Si", "C", "Si", "C", "Si", "C", "Si", "C", "Si", "C", "Si", "C", "Si", "C", "Si", "C", "Si", "C", "Si", "C", "Si", "C", "Si", "C", "Si", "C", "Si", "C", "Si", "C", "Si", "C", "Si", "C", "Si", "C", "Si", "C", "Si", "C", "Si", "C", "Si", "Si", "C", "C", "C", "C", "Si", "Si", "C", "C", "Si", "Si", "Si", "Si", "C", "C", "V", "Si", "C", "C", "V", "V", "V", "V", "V", "V", "C", "V", "V", "V", "V", "V", "V", "V", "V", "V", "V", "V", "V", "V", "V", "V", "V", "V", "V", "V", "V", "V", "V", "V", "V", "V", "V", "V", "V", "V", "V"], "cartesian_positions_angstrom": [[3.093, 3.089, -13.618], [-0.001, 3.09, -13.617], [3.092, 6.011, -13.575], [6.153, 6.01, -13.573], [3.077, 0.155, -13.561], [0.007, 0.154, -13.56], [1.545, 4.565, -12.228], [1.541, 1.616, -12.211], [4.62, 1.603, -12.208], [4.623, 4.555, -12.116], [1.54, 7.461, -12.061], [4.62, 7.468, -12.06], [3.096, 2.972, -10.57], [6.146, 2.973, -10.567], [3.166, 6.203, -10.548], [6.076, 6.196, -10.541], [0.013, 0.204, -10.398], [3.063, 0.205, -10.399], [4.618, 1.479, -10.131], [1.54, 1.507, -10.133], [1.549, 4.687, -9.819], [4.623, 4.491, -9.257], [0.027, 7.688, -8.601], [3.052, 7.687, -8.602], [4.619, 6.718, -8.47], [1.54, 6.622, -8.426], [1.539, 2.221, -8.416], [4.617, 2.087, -8.374], [3.12, 3.226, -8.344], [6.114, 3.225, -8.342], [4.618, 5.456, -6.975], [0.018, 8.683, -6.979], [3.06, 8.682, -6.979], [1.539, 1.072, -6.936], [1.54, 5.469, -6.905], [4.617, 1.004, -6.894], [3.064, 4.381, -6.891], [0.016, 4.38, -6.89], [4.618, 6.539, -5.398], [3.082, 3.263, -5.383], [4.618, 2.162, -5.379], [3.075, 7.616, -5.411], [1.54, 6.543, -5.365], [6.154, 3.263, -5.382], [1.54, 2.169, -5.384], [6.161, 7.616, -5.411], [0.0, 0.0, -3.848], [4.618, 5.442, -3.848], [0.0, 4.354, -3.848], [4.618, 1.088, -3.848], [3.079, 0.0, -3.848], [1.539, 5.442, -3.848], [3.079, 4.354, -3.848], [1.539, 1.088, -3.848], [1.539, 2.177, -2.309], [0.0, 7.619, -2.309], [1.539, 6.531, -2.309], [0.0, 3.265, -2.309], [4.618, 2.177, -2.309], [3.079, 7.619, -2.309], [4.618, 6.531, -2.309], [3.079, 3.265, -2.309], [3.079, 4.354, -0.77], [1.539, 1.088, -0.77], [3.079, 0.0, -0.77], [1.539, 5.442, -0.77], [6.157, 4.354, -0.77], [4.618, 1.088, -0.77], [6.157, 0.0, -0.77], [4.618, 5.442, -0.77], [4.618, 6.531, 0.77], [3.079, 3.265, 0.77], [4.618, 2.177, 0.77], [3.079, 7.619, 0.77], [1.539, 6.531, 0.77], [0.0, 3.265, 0.77], [1.539, 2.177, 0.77], [0.0, 7.619, 0.77], [0.0, 0.0, 2.309], [4.618, 5.442, 2.309], [0.0, 4.354, 2.309], [4.618, 1.088, 2.309], [3.079, 0.0, 2.309], [1.539, 5.442, 2.309], [3.079, 4.354, 2.309], [1.539, 1.088, 2.309], [1.539, 2.177, 3.848], [0.0, 7.619, 3.848], [1.539, 6.531, 3.848], [0.0, 3.265, 3.848], [4.618, 2.177, 3.848], [3.079, 7.619, 3.848], [4.618, 6.531, 3.848], [3.079, 3.265, 3.848], [3.078, 4.332, 5.388], [1.544, 1.09, 5.414], [3.078, 0.021, 5.364], [1.537, 5.428, 5.378], [0.0, 4.328, 5.386], [4.613, 1.09, 5.414], [0.0, 0.016, 5.388], [4.62, 5.428, 5.379], [1.581, 6.562, 6.857], [4.576, 6.561, 6.858], [-0.0, 3.173, 6.905], [3.079, 7.663, 6.911], [3.078, 3.245, 6.948], [-0.0, 7.645, 6.944], [4.596, 2.145, 6.993], [1.561, 2.145, 6.993], [1.507, 5.386, 8.342], [4.648, 5.387, 8.344], [-0.001, 4.217, 8.41], [3.077, 4.385, 8.441], [3.079, 0.081, 8.467], [0.001, 0.224, 8.488], [1.575, 1.166, 8.63], [4.583, 1.165, 8.63], [-0.002, 6.623, 8.879], [3.086, 6.895, 9.91], [0.001, 3.646, 10.169], [3.08, 3.713, 10.175], [1.565, 2.389, 10.454], [4.594, 2.39, 10.455], [4.666, 5.219, 10.606], [1.5, 5.219, 10.605], [1.407, 8.315, 10.609], [4.758, 8.318, 10.616], [0.005, 6.73, 10.716], [3.082, 0.948, 12.13], [0.003, 0.955, 12.147], [3.083, 3.822, 12.255], [0.006, 3.806, 12.26], [3.084, 6.76, 12.352], [0.008, 6.751, 12.6], [1.546, 2.363, 13.602], [4.623, 2.363, 13.603], [4.588, 8.254, 13.736], [1.582, 8.255, 13.737], [4.595, 5.253, 13.764], [1.581, 5.252, 13.764], [0.006, 0.934, 15.21], [0.008, 6.744, 15.306], [0.008, 3.822, 15.21], [3.085, 0.949, 15.201], [3.086, 6.744, 15.271], [3.086, 3.816, 15.2], [4.629, 2.38, 16.71], [4.622, 8.209, 16.762], [4.624, 5.277, 16.754], [1.545, 2.38, 16.71], [1.551, 8.209, 16.762], [1.553, 5.278, 16.754], [3.088, 3.827, 18.234], [3.086, 0.955, 18.248], [3.088, 6.749, 18.248], [0.01, 3.826, 18.24], [0.008, 0.955, 18.247], [0.01, 6.75, 18.249]]}, "structure_relaxed_in_r2scan": {"lattice_angstrom": [[6.157, 0.0, 0.0], [0.0, 8.707, 0.0], [1.56, 2.235, 33.286]], "species": ["V", "V", "V", "V", "V", "V", "V", "V", "V", "V", "V", "V", "V", "V", "V", "V", "V", "V", "C", "C", "Si", "V", "C", "C", "Si", "Si", "Si", "Si", "C", "C", "C", "Si", "Si", "C", "C", "C", "Si", "Si", "Si", "C", "Si", "C", "Si", "C", "Si", "C", "Si", "C", "Si", "C", "Si", "C", "Si", "C", "Si", "C", "Si", "C", "Si", "C", "Si", "C", "Si", "C", "Si", "C", "Si", "C", "Si", "C", "Si", "C", "Si", "C", "Si", "C", "Si", "C", "Si", "C", "Si", "C", "Si", "C", "Si", "C", "Si", "C", "Si", "C", "Si", "C", "Si", "C", "Si", "C", "Si", "C", "Si", "C", "Si", "C", "Si", "Si", "C", "C", "C", "C", "Si", "Si", "C", "C", "Si", "Si", "Si", "Si", "C", "C", "V", "Si", "C", "C", "V", "V", "V", "V", "V", "V", "C", "V", "V", "V", "V", "V", "V", "V", "V", "V", "V", "V", "V", "V", "V", "V", "V", "V", "V", "V", "V", "V", "V", "V", "V", "V", "V", "V", "V", "V", "V"], "cartesian_positions_angstrom": [[3.1, 3.11, -13.608], [-0.018, 3.11, -13.606], [3.097, 6.02, -13.529], [6.139, 6.02, -13.528], [3.069, 0.171, -13.6], [0.008, 0.17, -13.598], [1.542, 4.598, -12.208], [1.541, 1.636, -12.24], [4.62, 1.634, -12.219], [4.621, 4.582, -12.109], [1.54, 7.487, -12.085], [4.62, 7.476, -12.077], [3.092, 2.941, -10.579], [6.151, 2.942, -10.576], [3.148, 6.217, -10.513], [6.095, 6.213, -10.509], [0.012, 0.182, -10.411], [3.069, 0.182, -10.411], [4.62, 1.451, -10.139], [1.541, 1.485, -10.149], [1.546, 4.679, -9.806], [4.618, 4.506, -9.252], [0.028, 7.695, -8.584], [3.054, 7.696, -8.584], [4.619, 6.721, -8.468], [1.541, 6.612, -8.445], [1.539, 2.21, -8.432], [4.618, 2.092, -8.392], [3.12, 3.224, -8.34], [6.115, 3.223, -8.34], [4.618, 5.462, -6.965], [0.017, 8.689, -6.976], [3.063, 8.689, -6.975], [1.54, 1.078, -6.934], [1.54, 5.472, -6.909], [4.618, 1.019, -6.899], [3.065, 4.378, -6.897], [0.014, 4.378, -6.897], [4.618, 6.539, -5.4], [3.082, 3.266, -5.378], [4.618, 2.166, -5.387], [3.075, 7.619, -5.403], [1.54, 6.541, -5.372], [6.154, 3.266, -5.378], [1.539, 2.173, -5.391], [6.161, 7.619, -5.403], [0.0, 0.0, -3.848], [4.618, 5.442, -3.848], [0.0, 4.354, -3.848], [4.618, 1.088, -3.848], [3.079, 0.0, -3.848], [1.539, 5.442, -3.848], [3.079, 4.354, -3.848], [1.539, 1.088, -3.848], [1.539, 2.177, -2.309], [0.0, 7.619, -2.309], [1.539, 6.531, -2.309], [0.0, 3.265, -2.309], [4.618, 2.177, -2.309], [3.079, 7.619, -2.309], [4.618, 6.531, -2.309], [3.079, 3.265, -2.309], [3.079, 4.354, -0.77], [1.539, 1.088, -0.77], [3.079, 0.0, -0.77], [1.539, 5.442, -0.77], [6.157, 4.354, -0.77], [4.618, 1.088, -0.77], [6.157, 0.0, -0.77], [4.618, 5.442, -0.77], [4.618, 6.531, 0.77], [3.079, 3.265, 0.77], [4.618, 2.177, 0.77], [3.079, 7.619, 0.77], [1.539, 6.531, 0.77], [0.0, 3.265, 0.77], [1.539, 2.177, 0.77], [0.0, 7.619, 0.77], [0.0, 0.0, 2.309], [4.618, 5.442, 2.309], [0.0, 4.354, 2.309], [4.618, 1.088, 2.309], [3.079, 0.0, 2.309], [1.539, 5.442, 2.309], [3.079, 4.354, 2.309], [1.539, 1.088, 2.309], [1.539, 2.177, 3.848], [0.0, 7.619, 3.848], [1.539, 6.531, 3.848], [0.0, 3.265, 3.848], [4.618, 2.177, 3.848], [3.079, 7.619, 3.848], [4.618, 6.531, 3.848], [3.079, 3.265, 3.848], [3.078, 4.34, 5.394], [1.543, 1.091, 5.403], [3.078, 0.016, 5.375], [1.539, 5.438, 5.377], [0.0, 4.339, 5.393], [4.614, 1.091, 5.403], [0.0, 0.012, 5.397], [4.619, 5.438, 5.376], [1.579, 6.565, 6.871], [4.578, 6.565, 6.871], [0.0, 3.188, 6.904], [3.079, 7.668, 6.924], [3.078, 3.252, 6.941], [-0.0, 7.648, 6.943], [4.597, 2.153, 6.981], [1.56, 2.153, 6.981], [1.507, 5.389, 8.329], [4.65, 5.389, 8.329], [0.0, 4.215, 8.426], [3.079, 4.382, 8.443], [3.079, 0.078, 8.511], [0.0, 0.217, 8.512], [1.573, 1.179, 8.603], [4.584, 1.179, 8.602], [-0.0, 6.617, 8.897], [3.08, 6.886, 9.922], [0.0, 3.631, 10.183], [3.079, 3.693, 10.176], [1.556, 2.368, 10.44], [4.602, 2.368, 10.44], [4.67, 5.205, 10.612], [1.49, 5.206, 10.61], [1.396, 8.274, 10.66], [4.763, 8.274, 10.663], [0.002, 6.711, 10.748], [3.079, 0.943, 12.131], [0.001, 0.962, 12.148], [3.08, 3.845, 12.254], [0.001, 3.838, 12.266], [3.08, 6.758, 12.376], [0.001, 6.748, 12.633], [1.549, 2.373, 13.558], [4.611, 2.373, 13.558], [4.576, 8.254, 13.75], [1.584, 8.254, 13.75], [4.571, 5.26, 13.813], [1.59, 5.26, 13.812], [0.003, 0.94, 15.157], [0.005, 6.738, 15.381], [0.005, 3.782, 15.169], [3.082, 0.943, 15.124], [3.084, 6.728, 15.297], [3.084, 3.798, 15.139], [4.634, 2.365, 16.614], [4.632, 8.191, 16.745], [4.629, 5.259, 16.753], [1.542, 2.364, 16.614], [1.545, 8.191, 16.745], [1.552, 5.259, 16.753], [3.096, 3.832, 18.154], [3.094, 0.944, 18.148], [3.097, 6.756, 18.257], [0.016, 3.817, 18.168], [0.014, 0.938, 18.197], [0.018, 6.765, 18.26]]}}, {"contact_face": "(110)", "contact_strains_percent": [3.2, 3.2], "area_angstrom2": 40.2, "formula": "C44Si42V42", "electron_barrier_eV": 0.35, "hole_barrier_eV": 1.87, "interface_energy_J_per_m2": 0.75, "k_mesh": [6, 4, 1], "largest_force_eV_per_angstrom": 0.035, "relaxation_settled": true, "thickest_mixed_layer_angstrom": 1.3, "contact_atoms": 42, "contact_atoms_over_3.6_angstrom_from_the_semiconductors": 18, "structure_from_the_learned_potential": {"lattice_angstrom": [[3.079, 4.354, 0.0], [-6.157, 4.354, 0.0], [-0.953, 2.719, 36.148]], "species": ["V", "V", "V", "V", "V", "V", "C", "V", "V", "V", "V", "V", "V", "C", "C", "C", "Si", "Si", "Si", "Si", "Si", "Si", "C", "C", "C", "C", "C", "C", "Si", "Si", "Si", "C", "C", "Si", "Si", "Si", "C", "Si", "C", "Si", "C", "Si", "C", "Si", "C", "Si", "C", "Si", "C", "Si", "C", "Si", "C", "Si", "C", "Si", "C", "Si", "C", "Si", "C", "Si", "C", "Si", "C", "Si", "C", "Si", "C", "Si", "C", "Si", "C", "Si", "C", "Si", "C", "Si", "C", "Si", "C", "Si", "C", "Si", "C", "C", "C", "Si", "C", "Si", "Si", "Si", "Si", "Si", "C", "C", "C", "V", "V", "V", "V", "V", "V", "C", "V", "V", "V", "V", "V", "V", "V", "V", "V", "V", "V", "V", "V", "V", "V", "V", "V", "V", "V", "V", "V", "V", "V", "V"], "cartesian_positions_angstrom": [[0.195, 0.377, -15.777], [-1.64, 6.216, -15.521], [0.882, 5.485, -15.485], [-3.219, 4.101, -15.47], [-0.632, 3.323, -15.462], [-4.2, 6.922, -15.417], [-4.64, 5.21, -14.439], [-2.181, 7.894, -13.553], [-2.799, 2.505, -13.536], [0.045, 1.943, -13.479], [-0.98, 4.623, -13.284], [1.554, 4.132, -13.259], [-3.303, 5.623, -13.134], [0.018, 3.341, -11.644], [-3.048, 3.392, -11.63], [-3.104, 7.52, -11.628], [-1.456, 6.496, -11.53], [-1.498, 2.19, -11.532], [1.468, 2.162, -11.42], [-3.092, 8.651, -10.055], [0.008, 4.36, -10.041], [-3.071, 4.38, -10.036], [-1.529, 1.082, -10.015], [-1.514, 5.45, -9.974], [-4.656, 5.4, -9.945], [-3.069, 3.276, -8.494], [0.002, 3.269, -8.492], [-3.09, 7.601, -8.485], [-1.535, 2.18, -8.468], [-1.53, 6.544, -8.451], [1.525, 2.165, -8.436], [-1.539, 1.091, -6.936], [-1.536, 5.448, -6.926], [-0.006, -0.005, -6.934], [-0.0, 4.358, -6.935], [-3.074, 4.358, -6.932], [-4.623, 5.434, -6.914], [-1.538, 6.533, -5.384], [-3.077, 3.267, -5.394], [-4.62, 6.53, -5.381], [-3.081, 7.617, -5.392], [-1.539, 2.178, -5.388], [0.0, 3.267, -5.395], [-3.079, 4.354, -3.848], [-1.539, 5.442, -3.848], [-6.157, 4.354, -3.848], [-4.618, 5.442, -3.848], [0.0, 4.354, -3.848], [-1.539, 1.088, -3.848], [-1.539, 6.531, -2.309], [-3.079, 3.265, -2.309], [-4.618, 6.531, -2.309], [-3.079, 7.619, -2.309], [-1.539, 2.177, -2.309], [0.0, 3.265, -2.309], [-3.079, 4.354, -0.77], [-1.539, 5.442, -0.77], [-6.157, 4.354, -0.77], [-4.618, 5.442, -0.77], [0.0, 4.354, -0.77], [-1.539, 1.088, -0.77], [-1.539, 6.531, 0.77], [-3.079, 3.265, 0.77], [-4.618, 6.531, 0.77], [-3.079, 7.619, 0.77], [-1.539, 2.177, 0.77], [0.0, 3.265, 0.77], [-3.079, 4.354, 2.309], [-1.539, 5.442, 2.309], [-6.157, 4.354, 2.309], [-4.618, 5.442, 2.309], [0.0, 4.354, 2.309], [-1.539, 1.088, 2.309], [-1.539, 6.531, 3.848], [-3.079, 3.265, 3.848], [-4.618, 6.531, 3.848], [-3.079, 7.619, 3.848], [-1.539, 2.177, 3.848], [0.0, 3.265, 3.848], [-3.076, 4.356, 5.378], [-1.537, 5.443, 5.403], [-6.157, 4.356, 5.373], [-4.616, 5.44, 5.405], [-0.002, 4.354, 5.37], [-1.542, 1.084, 5.403], [-0.005, 3.241, 6.892], [-3.077, 7.607, 6.902], [-1.539, 6.53, 6.95], [-3.073, 3.252, 6.921], [-1.538, 2.155, 6.96], [1.539, 2.17, 6.958], [-0.003, 4.291, 8.427], [-3.072, 8.673, 8.442], [-3.078, 4.353, 8.447], [-1.536, 5.488, 8.507], [-1.541, 1.097, 8.536], [-4.629, 5.497, 8.538], [-3.121, 2.213, 9.882], [-3.103, 6.496, 10.065], [-0.035, 2.092, 10.14], [-4.622, 4.272, 10.365], [-1.44, 4.445, 10.39], [1.503, 4.204, 10.38], [-1.771, 2.69, 11.231], [-3.107, 3.91, 12.349], [-4.193, 6.736, 12.349], [-1.646, 6.157, 12.364], [0.899, 5.456, 12.356], [-5.816, 4.627, 12.454], [-0.419, 3.219, 12.576], [-1.131, 4.631, 14.488], [-2.636, 2.416, 14.471], [-2.106, 7.5, 14.438], [1.473, 3.876, 14.501], [-3.677, 5.348, 14.447], [-0.07, 1.691, 14.502], [-1.614, 6.056, 16.517], [-3.168, 3.883, 16.506], [-5.723, 4.582, 16.511], [0.946, 5.317, 16.511], [-4.162, 6.764, 16.525], [-0.585, 3.144, 16.521], [-2.137, 7.481, 18.61], [-3.678, 5.307, 18.573], [-0.05, 1.637, 18.529], [-2.653, 2.421, 18.563], [1.474, 3.86, 18.576], [-1.112, 4.652, 18.535]]}, "structure_relaxed_in_r2scan": {"lattice_angstrom": [[3.079, 4.354, 0.0], [-6.157, 4.354, 0.0], [-0.924, 2.555, 35.961]], "species": ["V", "V", "V", "V", "V", "V", "C", "V", "V", "V", "V", "V", "V", "C", "C", "C", "Si", "Si", "Si", "Si", "Si", "Si", "C", "C", "C", "C", "C", "C", "Si", "Si", "Si", "C", "C", "Si", "Si", "Si", "C", "Si", "C", "Si", "C", "Si", "C", "Si", "C", "Si", "C", "Si", "C", "Si", "C", "Si", "C", "Si", "C", "Si", "C", "Si", "C", "Si", "C", "Si", "C", "Si", "C", "Si", "C", "Si", "C", "Si", "C", "Si", "C", "Si", "C", "Si", "C", "Si", "C", "Si", "C", "Si", "C", "Si", "C", "C", "C", "Si", "C", "Si", "Si", "Si", "Si", "Si", "C", "C", "C", "V", "V", "V", "V", "V", "V", "C", "V", "V", "V", "V", "V", "V", "V", "V", "V", "V", "V", "V", "V", "V", "V", "V", "V", "V", "V", "V", "V", "V", "V", "V"], "cartesian_positions_angstrom": [[0.208, 0.589, -15.752], [-1.661, 6.419, -15.48], [0.844, 5.665, -15.486], [-3.249, 4.251, -15.482], [-0.672, 3.49, -15.466], [-4.206, 7.141, -15.455], [-4.568, 5.451, -14.477], [-2.155, 8.28, -13.413], [-2.945, 2.471, -13.517], [0.036, 2.052, -13.486], [-1.051, 4.557, -13.288], [1.55, 4.284, -13.244], [-3.19, 6.006, -13.234], [0.004, 3.334, -11.648], [-3.071, 3.353, -11.62], [-3.107, 7.543, -11.62], [-1.462, 6.464, -11.523], [-1.52, 2.167, -11.556], [1.459, 2.154, -11.441], [-3.088, 8.649, -10.051], [0.006, 4.344, -10.046], [-3.07, 4.361, -10.044], [-1.53, 1.067, -10.018], [-1.517, 5.43, -9.964], [-4.644, 5.398, -9.963], [-3.071, 3.266, -8.489], [0.004, 3.256, -8.489], [-3.085, 7.594, -8.48], [-1.535, 2.169, -8.476], [-1.53, 6.53, -8.452], [1.53, 2.156, -8.446], [-1.538, 1.083, -6.934], [-1.535, 5.44, -6.921], [-0.003, -0.012, -6.936], [0.001, 4.348, -6.938], [-3.072, 4.349, -6.935], [-4.62, 5.428, -6.916], [-1.538, 6.528, -5.386], [-3.077, 3.263, -5.392], [-4.618, 6.525, -5.385], [-3.08, 7.614, -5.39], [-1.538, 2.173, -5.392], [0.002, 3.262, -5.393], [-3.079, 4.354, -3.848], [-1.539, 5.442, -3.848], [-6.157, 4.354, -3.848], [-4.618, 5.442, -3.848], [0.0, 4.354, -3.848], [-1.539, 1.088, -3.848], [-1.539, 6.531, -2.309], [-3.079, 3.265, -2.309], [-4.618, 6.531, -2.309], [-3.079, 7.619, -2.309], [-1.539, 2.177, -2.309], [0.0, 3.265, -2.309], [-3.079, 4.354, -0.77], [-1.539, 5.442, -0.77], [-6.157, 4.354, -0.77], [-4.618, 5.442, -0.77], [0.0, 4.354, -0.77], [-1.539, 1.088, -0.77], [-1.539, 6.531, 0.77], [-3.079, 3.265, 0.77], [-4.618, 6.531, 0.77], [-3.079, 7.619, 0.77], [-1.539, 2.177, 0.77], [0.0, 3.265, 0.77], [-3.079, 4.354, 2.309], [-1.539, 5.442, 2.309], [-6.157, 4.354, 2.309], [-4.618, 5.442, 2.309], [0.0, 4.354, 2.309], [-1.539, 1.088, 2.309], [-1.539, 6.531, 3.848], [-3.079, 3.265, 3.848], [-4.618, 6.531, 3.848], [-3.079, 7.619, 3.848], [-1.539, 2.177, 3.848], [0.0, 3.265, 3.848], [-3.075, 4.36, 5.381], [-1.537, 5.447, 5.399], [-6.158, 4.356, 5.381], [-4.617, 5.442, 5.404], [-0.002, 4.355, 5.379], [-1.542, 1.086, 5.4], [-0.005, 3.246, 6.9], [-3.081, 7.608, 6.903], [-1.538, 6.536, 6.952], [-3.07, 3.258, 6.909], [-1.539, 2.158, 6.965], [1.537, 2.169, 6.968], [0.001, 4.3, 8.436], [-3.08, 8.664, 8.456], [-3.078, 4.344, 8.455], [-1.538, 5.505, 8.521], [-1.542, 1.118, 8.551], [-4.628, 5.501, 8.555], [-3.147, 2.209, 9.93], [-3.097, 6.496, 10.058], [-0.059, 2.082, 10.178], [-4.619, 4.281, 10.361], [-1.432, 4.476, 10.39], [1.481, 4.209, 10.383], [-1.78, 2.712, 11.24], [-3.123, 3.912, 12.358], [-4.213, 6.702, 12.322], [-1.649, 6.169, 12.318], [0.894, 5.467, 12.356], [-5.82, 4.61, 12.438], [-0.413, 3.225, 12.548], [-1.115, 4.624, 14.45], [-2.648, 2.418, 14.442], [-2.106, 7.497, 14.395], [1.486, 3.884, 14.446], [-3.668, 5.335, 14.419], [-0.053, 1.703, 14.464], [-1.607, 6.081, 16.424], [-3.16, 3.903, 16.425], [-5.731, 4.592, 16.412], [0.951, 5.33, 16.414], [-4.172, 6.775, 16.425], [-0.584, 3.158, 16.408], [-2.158, 7.512, 18.47], [-3.69, 5.329, 18.434], [-0.041, 1.687, 18.378], [-2.662, 2.464, 18.416], [1.48, 3.907, 18.426], [-1.118, 4.668, 18.383]]}}], "notes_on_the_results": {"notes": ["at electron barriers under 0.02 eV the Fermi level is inside r²SCAN's own conduction band, whose electrons may hold the barrier up", "in 1 of its 3 cells the two crystals have mixed, so the interface isn't abrupt: the barrier there is that of the mixed layer found, and not of the contact's own crystal and face, and the interface energy includes the heat of that reaction, as far as this thin cell and short search let it go", "the search could add or remove atoms at the chemical potentials given, as if from a reservoir, and the interface energy includes what that gained; had the two crystals been their only source, with pure elements left over, the same cells would give 0.88 J/m², or less if those elements reacted in turn"]}, "run_times": ["structure search with the learned potential PET-MAD, 4 runs (84 to 159 atoms): 466 to 840 s each on 16 vCPUs (AMD EPYC).", "r²SCAN relaxation in our DFT code, 3 runs (84 to 159 atoms): 75 to 609 s each on 16 vCPUs (AMD EPYC, Intel Xeon).", "r²SCAN single point in our DFT code (84 atoms): 506 s on 16 vCPUs (Intel Xeon).", "r²SCAN single point in our DFT code, 2 runs (128 to 159 atoms): 96 to 215 s each on 16 vCPUs (AMD EPYC, Intel Xeon)."]}